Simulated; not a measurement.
{"formula": "Ir2Cu", "space_group": "P-3m1", "property": "relaxed structure and formation energy", "method": {"name": "r²SCAN", "program": "dft", "known_error": "On alloys and other crystals with few anions or none in our tests, it missed measured formation enthalpies by 0.05 eV per atom and volumes by 1.5% on average. Its competing phases and elements may have used any of our builds. Put on one zero, their energies agreed within 0.13 meV per atom in nine of ten, but about one magnetic run in fifty ended in another state."}, "notes": ["A learned potential took the relaxation's first steps, and DFT finished it. No distortion of lower symmetry was looked for, except any that an order of spins or orbitals brings, so the crystal may be unstable against one.", "The values with spin–orbit coupling rest on a further run, with no atom moved. All the others leave it out.", "The hull is built from a list of measured and predicted phases of these elements, in the same method. Most of those were relaxed by a learned potential and then loosely by DFT, which in a few left the potential's cell as it was.", "In our tests the cohesive energies of 22 transition metals missed by 0.4 eV per atom on average, and a compound carries its elements' errors in proportion.", "The states at the Fermi level are averaged over about 0.1 eV.", "The formation energy is relative to fcc Ir and fcc Cu.", "Our list of phases has no other structure of this formula, so none was compared."], "values": {"formation_energy_eV_per_atom": 0.063, "energy_above_hull_meV_per_atom": 63, "cohesive_energy_eV_per_atom": 5.98, "band_gap_eV": 0.0, "states_at_fermi_level_per_eV_per_atom": 0.69, "unenhanced_sommerfeld_coefficient_mJ_per_K2_per_mol_of_atoms": 1.63, "density_g_per_cm3": 18.38, "volume_Å3_per_atom": 13.49, "magnetic_order": "none", "formation_energy_with_spin_orbit_eV_per_atom": 0.055, "band_gap_with_spin_orbit_eV": 0.0, "states_at_fermi_level_with_spin_orbit_per_eV_per_atom": 0.7, "dimensions_of_bonding": 3, "is_polar": false, "nearest_neighbours_Å": {"Ir–Cu": 2.64}, "neighbours": {"Ir": "3 Cu at 2.64 Å and 9 Ir (3 at 2.68 and 6 at 2.69 Å) [cuboctahedron]", "Cu": "6 Ir at 2.64 Å and 6 Cu at 2.69 Å [cuboctahedron]"}, "lowest_mixture_of_other_formulas": [{"formula": "Ir", "share_of_atoms": 0.667}, {"formula": "Cu", "share_of_atoms": 0.333}], "energy_above_that_mixture_meV_per_atom": 63}, "structure": {"cell": {"a": 2.693, "c": 6.442}, "sites": [["Ir", "2d", "1/3", "2/3", 0.3303], ["Cu", "1a", 0, 0, 0]], "relaxed_in": "r²SCAN", "before_relaxation": {"source": "a calculated one from the Alexandria database", "space_group": "P-3m1", "cell": {"a": 2.715, "c": 6.516}, "sites": [["Ir", "2d", "1/3", "2/3", 0.3308], ["Cu", "1a", 0, 0, 0]]}}, "notes_on_the_results": {"notes": ["No lower state came from starting with parallel or opposed spins."]}, "run_times": {"relaxation_and_ground_state": ["The learned potential PET-MAD, first guess at the structure, which DFT may not use (3 atoms): 16 s on 4 vCPUs (AMD EPYC).", "r²SCAN single point, 11 runs: from 3 s (3 atoms, 882 k-points, light settings) to 32 s (6 atoms, 486 k-points, spin-polarised, light settings) on 4 vCPUs, summing to 1.7 min.", "r²SCAN relaxation, 2 runs (3 atoms): 5 s (1,125 k-points, 6 steps) and 44 s (6,468 k-points, 5 steps) on 4 vCPUs (Intel Xeon).", "r²SCAN single point with band energies (3 atoms, 1,125 k-points, bands at 558 k-points): 11 s on 4 vCPUs (Intel Xeon 6975P-C).", "r²SCAN single point with density of states (3 atoms, 3,888 k-points): 11 s on 4 vCPUs (Intel Xeon Platinum 8488C).", "r²SCAN+SOC single point with density of states (3 atoms, 3,888 k-points): 2.2 min on 4 vCPUs (AMD EPYC 7R43).", "Together these used 21 vCPU-minutes."]}}